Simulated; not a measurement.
{"formula": "CuZnSi2O6", "space_group": "C2/c", "property": "relaxed structure and formation energy", "method": {"name": "r²SCAN+U (U = 3 eV on Cu)", "program": "dft", "known_error": "On oxides, oxysalts and halides of mono- and divalent Cu in our tests, each left out of the fit of its elements' energies, it missed measured formation enthalpies by 0.02 eV per atom on average. Its competing phases and elements may have used any of our builds. Put on one zero, their energies agreed within 0.13 meV per atom in nine of ten, but about one magnetic run in fifty ended in another state."}, "notes": ["A learned potential took the relaxation's first steps, and DFT finished it. No distortion of lower symmetry was looked for, except any that an order of spins or orbitals brings, so the crystal may be unstable against one.", "The hull is built from a list of measured and predicted phases of these elements, in the same method. Most of those were relaxed by a learned potential and then loosely by DFT, which in a few left the potential's cell as it was.", "The energies of the metals with a U, and of O₂, F₂ and Cl₂, each have a shift that is fitted to measured formation enthalpies.", "A label such as O1 counts that element's sites, in the structure's order.", "The relaxed crystal is itself among the listed phases, one from the Materials Project.", "In our tests on ten oxides and oxychlorides of divalent Cu, the gap in r²SCAN with a U missed measured ones by 0.4 eV on average, and was from 1.0 too narrow to 0.4 too wide.", "r²SCAN+U can choose the wrong magnetic order, or give one to a crystal that really has none."], "caution": "Some of these results are doubtful; see the notes after them.", "values": {"formation_energy_eV_per_atom": -2.349, "energy_above_hull_meV_per_atom": 39, "band_gap_eV": 2.38, "gap_is_direct": false, "least_direct_gap_eV": 2.45, "density_g_per_cm3": 4.22, "volume_Å3_per_atom": 11.06, "magnetic_order": "antiferromagnetic", "kind_of_order_is_decided_in_this_method": true, "net_moment_μB_per_formula_unit": 0.0, "dimensions_of_bonding": 3, "is_polar": false, "nearest_neighbours_Å": {"Si–O": 1.61, "Zn–O": 1.9, "Cu–O": 1.91}, "neighbours": {"Cu": "6 O (2 at 1.91, 2 at 2.15 and 2 at 2.35 Å, the nearest two 173° apart) [CuO₆ octahedron, uneven bonds, angles 81 to 99°]", "Zn": "4 O (2 at 1.90 and 2 at 2.05 Å) [ZnO₄, with angles of 89, 96, 100 and 166°]", "Si": "4 O (1 at 1.61, 2 at 1.63 and 1 at 1.64 Å) [SiO₄ tetrahedron, angles 107 to 114°]", "O1": "1 Si at 1.64 Å, 2 Cu at 1.91 and 2.35 Å and 1 Zn at 2.05 Å", "O2": "1 Si at 1.61 Å, 1 Zn at 1.90 Å (Si–O–Zn 121°) and 1 Cu at 2.15 Å", "O3": "2 Si at 1.63 Å (140° apart)"}, "shortest_distances_of_other_pairs_Å": {"Cu–Zn": 2.9, "Zn–Si": 3.06, "Si–Si": 3.07, "Cu–Si": 3.15, "Cu–Cu": 3.24}, "lowest_mixture_of_other_formulas": [{"formula": "SiO2", "space_group": "P3_221", "share_of_atoms": 0.45, "formation_energy_eV_per_atom": -3.12, "structure_is_from": "the Materials Project"}, {"formula": "Zn2SiO4", "space_group": "R-3", "share_of_atoms": 0.35, "formation_energy_eV_per_atom": -2.347, "structure_is_from": "the Materials Project"}, {"formula": "CuO", "space_group": "C2/c", "share_of_atoms": 0.2, "formation_energy_eV_per_atom": -0.813, "structure_is_from": "the Materials Project"}], "energy_above_that_mixture_meV_per_atom": 39}, "structure": {"cell": {"a": 9.839, "b": 9.277, "c": 5.236, "beta": 112.2}, "sites": [["Cu", "4e", 0, 0.103, 0.25], ["Zn", "4e", 0, 0.7631, 0.25], ["Si", "8f", 0.1992, 0.4141, 0.2417], ["O", "8f", 0.1208, 0.0899, 0.634], ["O", "8f", 0.1229, 0.2615, 0.1273], ["O", "8f", 0.148, 0.4714, 0.4854]], "relaxed_in": "r²SCAN+U (U = 3 eV on Cu)", "before_relaxation": {"source": "a calculated one from the Materials Project", "space_group": "C2/c", "cell": {"a": 10.055, "b": 9.459, "c": 5.294, "beta": 112.57}, "sites": [["Cu", "4e", 0, 0.1084, 0.25], ["Zn", "4e", 0, 0.7619, 0.25], ["Si", "8f", 0.2027, 0.4144, 0.2461], ["O", "8f", 0.1189, 0.0929, 0.6312], ["O", "8f", 0.1227, 0.2659, 0.1275], ["O", "8f", 0.1547, 0.4704, 0.493]]}}, "notes_on_the_results": {"notes": ["Through its 6 O, Cu shares edges with 2 Cu and 3 Zn, and corners with 6 Si. Through its 4 O, Zn shares edges with 3 Cu, and corners with 4 Si. Through its 4 O, Si shares corners with 3 Cu, 2 Zn and 2 Si (Si–O–Si 140°).", "The formation energy is relative to Cu's fitted energy, hcp Zn, diamond Si and O₂'s fitted energy.", "Another structure of this formula, one from the Materials Project in space group Pbca, lies 4 meV per atom below the crystal, which counts as a tie, and its volume is about 2% smaller.", "Occupations of the d shells' natural orbitals, out of 1 for each spin, with U = 3 eV on Cu: Cu, majority 1.00 × 4, 0.99 and minority 1.00 × 4, 0.26.", "The electrons with a U may settle in several states, and this is the lowest that a search found in this cell.", "The band gap is indirect, from the zone-boundary point k = (1, 0, −0.5) to the zone-boundary point k = (0, 0, 0.5). The least direct gap lies at the zone-boundary point k = (0, 0, 0.5). Here k is in the reciprocal axes of the conventional cell."]}, "run_times": {"relaxation_and_ground_state": ["The learned potential PET-MAD, first guess at the structure, which DFT may not use (20 atoms): 12 s on 4 vCPUs (AMD EPYC).", "r²SCAN+U single point, 9 runs (20 atoms): from 6 s (32 k-points, light settings) to 17 s (45 k-points, spin-polarised) on 4 vCPUs (AMD EPYC), summing to 1.9 min.", "r²SCAN+U single point, 10 runs (spin-polarised): from 9 s (40 atoms, 16 k-points, light settings) to 25 s (20 atoms, 175 k-points) on 16 vCPUs (AMD EPYC), summing to 2.2 min.", "r²SCAN+U search for the lowest filling of the orbitals, 2 runs (20 atoms, 12 k-points, spin-polarised, light settings): 16 to 42 s each on 4 vCPUs (AMD EPYC).", "r²SCAN+U relaxation (20 atoms, 45 k-points, spin-polarised, 7 steps): 17 s on 16 vCPUs (AMD EPYC).", "r²SCAN+U single point with band energies, 2 runs (20 atoms, 175 k-points, spin-polarised): 29 s (bands at 46 k-points) and 40 s (bands at 107 k-points) on 16 vCPUs (AMD EPYC).", "Together these used 71 vCPU-minutes."]}}